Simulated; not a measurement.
{"formula": "CaGa2", "space_group": "P6_3/mmc", "property": "surface energy and work function", "of": {"face": "(0 0 0 1)", "terminations": ["Ga, with Ga at 0.64 Å beneath it as cut", "Ca, with Ga at 1.52 Å beneath it as cut"]}, "method": {"name": "r²SCAN on a slab", "program": "dft", "known_error": "In our r²SCAN tests, work functions were 0.2 eV too low on average and up to 0.7 (37 faces of 16 crystals), and five elements' mean surface energies within 21% of measurement; compounds' are untested."}, "notes": ["The surface stress is rough: in our test on one face of a metal, it went from 0.8 to 1.9 N/m with the mesh and the thickness.", "The cut breaks 35.1 Ca–Ga (2.98 to 3.35 Å), 5.8 Ca–Ca (3.68 Å) and 5.8 Ga–Ga (3.04 Å) bonds per nm², for the two new faces together.", "The slab's two sides differ, so its energy and stress are their means, and any pair of numbers is in the order of the terminations.", "The slab is bare and stoichiometric. A learned potential (PET-OMat) chose its cut and starting positions, from which r²SCAN relaxed it, with its middle held. A reconstruction may have been missed, and no other thickness was tried."], "structure": {"cell": {"a": 4.443, "c": 7.363}, "sites": [["Ca", "2b", 0, 0, 0.25], ["Ga", "4f", "1/3", "2/3", 0.0433]], "relaxed_in": "r²SCAN", "starting_structure": "a calculated one from the Materials Project", "slab": {"atoms": 12, "thickness_A": 14.7, "surface_cell": {"a": 4.44, "b": 4.44, "gamma": 120.0}}}, "values": {"mean_surface_energy_J_per_m2": 0.93, "work_function_eV": [3.92, 2.46], "mean_tensile_surface_stress_averaged_over_directions_N_per_m": 0.8, "outer_atoms_move_out_from_slab_middle_A": [{"Ga": -0.4}, {"Ca": 0.1}]}, "ground_state": {"method": "r²SCAN", "program": "dft", "energy_above_hull_meV_per_atom": 0, "magnetic_order": "none"}, "run_times": {"this_property": ["The learned potential PET-OMat, first guess at the structure, which DFT may not use (6 atoms): 6 s on 4 vCPUs (AMD EPYC).", "The learned potential PET-OMat, screening and relaxations of candidate slabs, 3 runs (at most 112 atoms): from 42 s (1 face) to 6.2 min (12 faces) on 16 vCPUs (AMD EPYC), summing to 7.7 min.", "r²SCAN relaxation in a fixed cell (12 atoms, 81 k-points, cell with vacuum, 5 steps): 32 s on 4 vCPUs (Intel Xeon 6975P-C).", "r²SCAN relaxation in a fixed cell, 2 runs (24 atoms, 45 k-points, cell with vacuum, 4 steps): 30 to 40 s each on 16 vCPUs (Intel Xeon).", "r²SCAN relaxation in a fixed cell (30 atoms, 36 k-points, cell with vacuum, 5 steps): 5 s on one H100 GPU.", "r²SCAN single point, 5 runs: from 13 s (6 atoms, 1,521 k-points) to 2.7 min (30 atoms, 78 k-points, cell with vacuum) on 4 vCPUs, summing to 6.4 min.", "r²SCAN single point, 2 runs (24 atoms, 104 k-points, cell with vacuum): 20 to 73 s each on 16 vCPUs.", "Together these used 3.2 vCPU-hours and 5 s of an H100.", "These runs were for 4 cuts of its faces together."]}}